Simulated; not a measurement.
{"title": "Ga(CH₃)₃(g) → Ga(CH₃)₂* + CH₃*, at two bonded surface atoms (bare Si and bare Si) on otherwise H-covered Si(110)", "sort": "dissociative adsorption", "process": "epitaxy on Si from the vapour, or its doping, pretreatment or contamination", "equation": "Ga(CH₃)₃(g) → Ga(CH₃)₂* + CH₃*", "surface": "H-covered Si(110): unreconstructed. Each dangling bond bears H, except at the reacting site. The site is two bonded surface atoms (Si and Si), which are bare. What it costs to uncover a site isn't counted. In the equation, * marks a group on the surface.", "molecules": ["trimethylgallium"], "series": [{"series": "dissociative adsorption, as the reaction changes (crystal: Si; face: (110); cover of the other sites: H; at two bonded surface atoms (bare Si and bare Si))", "what_changes": "the reaction", "here": "Ga(CH₃)₃(g) → Ga(CH₃)₂* + CH₃*"}, {"series": "dissociative adsorption, as the face changes (reaction: Ga(CH₃)₃(g) → Ga(CH₃)₂* + CH₃*; crystal: Si; cover of the other sites: H)", "what_changes": "the face", "here": "(110), at two bonded surface atoms (bare Si and bare Si)"}, {"series": "dissociative adsorption, as the crystal changes (reaction: Ga(CH₃)₃(g) → Ga(CH₃)₂* + CH₃*; face: (110); cover of the other sites: H; site: two bonded surface atoms)", "what_changes": "the crystal", "here": "Si, at two bonded surface atoms (bare Si and bare Si)"}, {"series": "dissociative adsorption, as the site changes (reaction: Ga(CH₃)₃(g) → Ga(CH₃)₂* + CH₃*; crystal: Si; face: (110); cover of the other sites: H)", "what_changes": "the site", "here": "at two bonded surface atoms (bare Si and bare Si)"}], "method": {"slab": "The slab has 5 atomic layers, and was built at the bulk's r²SCAN+rVV10 lattice constants. Its lowest layer is held, as is the underside's ending of H. The top's reconstruction and cover were chosen, and weren't tested against others. For this record DFT relaxed all but the 24 held atoms of the slab's 82 (Si₆₀H₂₂), in a periodic cell of 11.53 by 10.87 Å at 90° (1.25 nm²) that is 25 Å high.", "dft": "Plane-wave PAW DFT in our DFT code, with a cutoff of 510 eV (around which the plane waves fade out), a 2×2 mesh of k-points shifted from Γ by 0.5 and 0.5 of a step, Gaussian smearing of 0.02 eV and a dipole correction. Each gas is one molecule in a box, at the same cutoff. Structures were converged on r²SCAN+rVV10's own forces, to 0.03 eV/Å unless a doubt says otherwise, by our optimiser, in which a learned potential only chooses the next point. Each energy is then a single point with a search for lower electronic states, magnetic ones included. The values in HSE06-D3(BJ), rev-vdW-DF2 and RPBE are such single points on r²SCAN+rVV10's structures, and not those methods' own minima or saddles. RPBE has no dispersion term, so can put a state that dispersion binds, as it does a large adsorbed molecule, far too high.", "search": "Paths were searched with the potential PET-MAD (PET-MAD-S 1.6, learned from r²SCAN without spin), with D3(BJ) added. From 2 choices of reacting atoms it relaxed 110 poses with the bonds half made, tried to climb from 16 of them to saddles, and drove the bonds from 10 other starts, and found 8 paths, repeats included. 2 of the lowest paths were then tried in DFT. The record gives one that runs downhill from the gas if there is one, and otherwise the lowest, preferring those without side reactions. Each saddle has a negative curvature in DFT, and was followed down on both sides. A lower path, or another reaction altogether, may exist. Any barrier between the gas and the path's start wasn't searched for in DFT.", "clusters": "A value “on a cluster” is the slab's in HSE06-D3(BJ), plus the named method's less HSE06-D3(BJ)'s on C3H21GaSi6, which is cut from each structure around the reacting atoms, with H on its 10 cut bonds. A gas is its own cluster. Those runs are our DFT code's, all-electron and scalar-relativistic, with the functionals in x2c-TZVPPall with added diffuse functions, and with no counterpoise correction. CCSD(T) is on restricted Hartree–Fock orbitals, with a frozen core and frozen natural orbitals, in x2c-TZVPPall, and MP2 adds the step to x2c-QZVPPall with diffuse functions, without extrapolating. Whatever the cluster leaves out, such as most of a molecule's binding by dispersion, stays the hybrid's. As a test of the cut, the change from r²SCAN+rVV10 to HSE06-D3(BJ) in the reaction energy differs by 0.03 eV between cluster and slab, or 1% of that value.", "zero_point_terms": "They are harmonic, from the vibrations of 13 atoms at and around the reacting bonds, with all the others held. Each is for r²SCAN+rVV10's own states, and needn't suit a method whose value is between others. None is given for a value whose free molecule isn't wholly among those atoms. ", "warnings": "The optimiser's points go through the program's interface for dynamics, which can warn of a trajectory's energy whenever the search jumps to an unrelated structure. A real change of electronic state at a given structure shows against its single point, and is then listed as a doubt."}, "known_errors": ["This sort of step missed our check against measurements. Against 3 measured activation energies of hydrides' and HCl's sticking on Si(001) and Ge(001), with zero-point terms added and the lowest of our mechanisms for each, r²SCAN+rVV10 was off by 0.33 eV on average (98% of their mean size), and too low in each. On the same structures the error was 0.26 eV (77%) in HSE06-D3(BJ), 0.21 eV (62%) in rev-vdW-DF2, 0.19 eV (57%) in RPBE. An apparent activation energy of sticking is only a rough measure of the saddle's energy from the gas.", "In 94 random steps of this kind, a second search with two to four times the tries found a path more than 0.1 eV lower, or one with no barrier, in 6, where barriers averaged 1.0 eV. Six slower ones hadn't ended, and neither search can find a mechanism that wasn't among its routes.", "On our structures, mostly of non-metals, VASP's single points repeated 133 of r²SCAN+rVV10's barriers to 0.008 eV on average (1% of their mean size), and 159 reaction energies to 0.012 eV (1%). A finer k-mesh moved such values by under 0.01 eV on average (under 1%), and by 0.17 eV at most.", "Energies are electronic ones, extrapolated to no smearing, with no zero-point, thermal or entropy terms and no spin–orbit coupling. They hold for this slab and coverage, and the slab's size wasn't varied for this case."], "doubts": ["Some of these results are doubtful; see the notes after them."], "reacting_bonds": {"site_and_mechanism": "Ga(CH₃)₂ goes to a surface Si atom and CH₃ to the other", "bonds_to_form": ["Ga83–Si2", "C84–Si5"], "bonds_to_break": ["Ga83–C84"]}, "outcome": "One saddle was found on the path.", "values": [{"quantity": "barrier", "definition": "The energy of the saddle less that of the path's start.", "eV": {"r²SCAN+rVV10": 0.03, "CCSD(T) on a cluster": 0.03, "HSE06-D3(BJ)": 0.01, "rev-vdW-DF2": 0.04, "RPBE": 0.09, "ωB97M-V on a cluster": 0.0}, "agreement": "The slab's 3 methods with dispersion span 0.03 eV.", "zero_point_term_to_add_eV": {"r²SCAN+rVV10": -0.02}}, {"quantity": "saddle's energy from the gas", "definition": "The energy of the saddle less that of the reactants apart. It's negative where the saddle lies below the gas's level.", "eV": {"r²SCAN+rVV10": -0.7, "CCSD(T) on a cluster": -0.67, "HSE06-D3(BJ)": -0.76, "rev-vdW-DF2": -0.62, "RPBE": 0.18, "ωB97M-V on a cluster": -0.71}, "agreement": "The slab's 3 methods with dispersion agree on the sign, and span 0.14 eV, or 20% of r²SCAN+rVV10's value. RPBE, without dispersion, has the opposite sign to r²SCAN+rVV10."}, {"quantity": "reverse barrier", "definition": "The energy of the saddle less that of intermediate 1.", "eV": {"r²SCAN+rVV10": 2.18, "CCSD(T) on a cluster": 2.25, "HSE06-D3(BJ)": 2.23, "rev-vdW-DF2": 2.02, "RPBE": 1.96, "ωB97M-V on a cluster": 2.2}, "agreement": "The slab's 3 methods with dispersion span 0.21 eV, or 10% of r²SCAN+rVV10's value.", "zero_point_term_to_add_eV": {"r²SCAN+rVV10": -0.07}}, {"quantity": "largest rise", "definition": "Each method's own largest rise from one state to a later one, between the reactants and the products, among the states that it calculated. In r²SCAN+rVV10 it's from the path's start to the saddle.", "eV": {"r²SCAN+rVV10": 0.03, "CCSD(T) on a cluster": 0.03, "HSE06-D3(BJ)": 0.01, "rev-vdW-DF2": 0.04, "RPBE": 0.18, "ωB97M-V on a cluster": 0.0}, "agreement": "The slab's 3 methods with dispersion span 0.03 eV.", "zero_point_term_to_add_eV": {"r²SCAN+rVV10": -0.02}}, {"quantity": "adsorption energy", "definition": "The energy of the path's start less that of the reactants apart. It's negative where the gas binds, before it reacts. Only places near the reacting sites were searched.", "eV": {"r²SCAN+rVV10": -0.73, "CCSD(T) on a cluster": -0.7, "HSE06-D3(BJ)": -0.78, "rev-vdW-DF2": -0.66, "RPBE": 0.09, "ωB97M-V on a cluster": -0.71}, "agreement": "The slab's 3 methods with dispersion agree on the sign, and span 0.12 eV, or 16% of r²SCAN+rVV10's value. RPBE, without dispersion, has the opposite sign to r²SCAN+rVV10."}, {"quantity": "reaction energy", "definition": "The energy of the path's end less that of the reactants apart. It's negative where the step releases energy. The product is the minimum in which this path ends, and may not be the lowest.", "eV": {"r²SCAN+rVV10": -2.88, "CCSD(T) on a cluster": -2.92, "HSE06-D3(BJ)": -3.0, "rev-vdW-DF2": -2.64, "RPBE": -1.78, "ωB97M-V on a cluster": -2.92}, "agreement": "The slab's 3 methods with dispersion agree on the sign, and span 0.36 eV, or 12% of r²SCAN+rVV10's value. RPBE, without dispersion, has the same sign as r²SCAN+rVV10."}], "notes": ["Where two minima follow each other on the path, the saddle between them wasn't located. They can differ in conformation or in bonding.", "No rate is given, since the barrier or the vibrations that were calculated don't support one."], "states": {"about": "All of these are r²SCAN+rVV10's, unless a key names another method. An atom's number is its place in the cell, and a bonded neighbour is any atom within about 1.3 times the sum of the covalent radii, which at a saddle can be a mere contact. Energies count from the surface before the step, with any arriving gas far away. An imaginary wavenumber is from DFT's curvature along a direction that the optimiser's model gave, so its size is a lower limit. Stiff vibrations are the harmonic ones above 1300 cm⁻¹, of the atoms around the reacting bonds alone. Bader's charges are left out where their basins were doubtful, and on a slab with covalent bonds between like atoms, where their signs can mislead. Löwdin's are on another scale, and are too positive by the electrons that their orbitals miss, as their mean shows. A slab's gap and edges are those of the whole thin slab at its k-points, surface states and underside included, so they aren't the material's own. Those points omit Γ, so they can overstate even the slab's gap, and serve only to compare states. Where a molecule has no bound empty level, its LUMO is a state of its box. The dipole is the whole cell's, and is positive where its positive end is on top.", "in_order": [{"state": "the surface before the step", "is": "a minimum", "bonded_neighbours_Å": {"Si2": "Si5 2.28, Si4 2.37, Si14 2.41", "Si5": "Si2 2.28, Si17 2.32, Si3 2.34"}, "loewdin_charges_e": {"Si2": -0.14, "Si5": 0.22, "mean of all atoms": 0.04}, "gap_eV": {"r²SCAN+rVV10": 1.0, "HSE06-D3(BJ)": 1.41}, "band_edges_from_the_vacuum_eV": {"r²SCAN+rVV10": {"highest_filled": -5.14, "lowest_empty": -4.15}, "HSE06-D3(BJ)": {"highest_filled": -5.35, "lowest_empty": -3.94}}, "dipole_e_Å": -0.07}, {"state": "the arriving gas", "is": "a molecule of GaC₃H₉", "lengths_Å": {"Ga83–C84": 1.96}, "stiff_vibrations_per_cm": [1447, 1454, 3019, 3089, 3118], "bonded_neighbours_Å": {"Ga83": "C88 1.96, C84 1.96, C92 1.96", "C84": "H86 1.09, H87 1.09, H85 1.09, Ga83 1.96"}, "loewdin_charges_e": {"Ga83": 0.96, "C84": -0.8, "mean of all atoms": 0.03}, "homo_lumo_gap_eV": {"r²SCAN+rVV10": 5.45, "HSE06-D3(BJ)": 6.18}}, {"state": "the path's start", "is": "a minimum", "energy_eV": -0.73, "lengths_Å": {"Ga83–Si2": 2.66, "C84–Si5": 3.39, "Ga83–C84": 2.01}, "stiff_vibrations_per_cm": [1439, 1453, 2982, 3057, 3071], "bonded_neighbours_Å": {"Si2": "Si5 2.29, Si4 2.37, Si14 2.41, Ga83 2.66", "Si5": "Si2 2.29, Si17 2.32, Si3 2.33", "Ga83": "C88 1.97, C92 1.98, C84 2.01, Si2 2.66", "C84": "H86 1.09, H87 1.10, H85 1.10, Ga83 2.01"}, "loewdin_charges_e": {"Si2": -0.06, "Si5": 0.29, "Ga83": 0.67, "C84": -0.76, "mean of all atoms": 0.04}, "gap_eV": {"r²SCAN+rVV10": 1.05, "HSE06-D3(BJ)": 1.48}, "dipole_e_Å": -0.39}, {"state": "the saddle", "is": "a saddle", "energy_eV": -0.7, "lengths_Å": {"Ga83–Si2": 2.66, "C84–Si5": 3.01, "Ga83–C84": 2.02}, "angles_deg": {"C84–Ga83–Si2": 97, "Ga83–C84–Si5": 84}, "imaginary_wavenumber_per_cm": 36, "stiff_vibrations_per_cm": [1437, 1450, 2969, 3030, 3065], "bonded_neighbours_Å": {"Si2": "Si5 2.28, Si4 2.36, Si14 2.38, Ga83 2.66", "Si5": "Si2 2.28, Si17 2.32, Si3 2.33", "Ga83": "C88 1.97, C92 1.99, C84 2.02, Si2 2.66", "C84": "H85 1.09, H86 1.10, H87 1.10, Ga83 2.02"}, "loewdin_charges_e": {"Si2": -0.08, "Si5": 0.33, "Ga83": 0.65, "C84": -0.77, "mean of all atoms": 0.04}, "gap_eV": {"r²SCAN+rVV10": 1.17, "HSE06-D3(BJ)": 1.61}, "dipole_e_Å": -0.31}, {"state": "intermediate 1", "is": "a minimum", "energy_eV": -2.88, "lengths_Å": {"Ga83–Si2": 2.42, "C84–Si5": 1.89, "Ga83–C84": 3.86}, "stiff_vibrations_per_cm": [1443, 1446, 3014, 3093, 3114], "bonded_neighbours_Å": {"Si2": "Si14 2.35, Si4 2.35, Si5 2.35, Ga83 2.42", "Si5": "C84 1.89, Si3 2.35, Si2 2.35, Si17 2.37", "Ga83": "C88 1.96, C92 1.97, Si2 2.42", "C84": "H86 1.09, H87 1.09, H85 1.09, Si5 1.89"}, "loewdin_charges_e": {"Si2": -0.09, "Si5": 0.36, "Ga83": 0.66, "C84": -0.71, "mean of all atoms": 0.04}, "gap_eV": {"r²SCAN+rVV10": 2.03, "HSE06-D3(BJ)": 2.47}, "dipole_e_Å": 0.17}, {"state": "the path's end", "is": "a minimum", "energy_eV": -2.88, "lengths_Å": {"Ga83–Si2": 2.42, "C84–Si5": 1.89, "Ga83–C84": 3.88}, "stiff_vibrations_per_cm": [1443, 1446, 3015, 3094, 3116], "bonded_neighbours_Å": {"Si2": "Si4 2.35, Si5 2.35, Si14 2.35, Ga83 2.42", "Si5": "C84 1.89, Si3 2.35, Si2 2.35, Si17 2.37", "Ga83": "C88 1.96, C92 1.97, Si2 2.42", "C84": "H85 1.09, H86 1.09, H87 1.09, Si5 1.89"}, "loewdin_charges_e": {"Si2": -0.08, "Si5": 0.36, "Ga83": 0.66, "C84": -0.71, "mean of all atoms": 0.04}, "gap_eV": {"r²SCAN+rVV10": 2.04, "HSE06-D3(BJ)": 2.47}, "dipole_e_Å": 0.17}]}, "structures": {"about": "Positions in Å of the reacting groups and the atoms that hold them, with the vacuum along +z. The slab is periodic in its plane, so two bonded atoms may be printed a cell apart. The minima and saddles are r²SCAN+rVV10's.", "the path's start": "Si2 3.78 1.20 15.14; Si3 7.67 1.35 14.84; Si4 1.96 2.68 14.87; Si5 5.62 2.39 14.47; Si14 3.87 0.02 13.04; Si17 5.75 4.14 12.95; Ga83 4.10 1.06 17.78; C84 4.98 2.87 17.76; H85 5.99 2.80 17.36; H86 4.41 3.61 17.19; H87 5.06 3.25 18.79; C88 5.22 -0.45 18.37; H89 5.35 -0.35 19.45; H90 4.76 -1.42 18.18; H91 6.22 -0.45 17.93; C92 2.19 0.99 18.30; H93 1.71 0.06 17.99; H94 2.16 1.01 19.40; H95 1.60 1.83 17.94", "the saddle": "Si2 3.78 1.20 15.09; Si3 7.69 1.34 14.82; Si4 1.97 2.70 14.85; Si5 5.63 2.40 14.50; Si14 3.86 0.01 13.03; Si17 5.76 4.15 12.97; Ga83 4.55 1.47 17.63; C84 5.58 3.19 17.40; H85 6.64 3.08 17.16; H86 5.14 3.93 16.71; H87 5.54 3.67 18.38; C88 5.56 -0.09 18.30; H89 5.81 0.12 19.34; H90 4.95 -0.99 18.28; H91 6.49 -0.28 17.77; C92 2.74 1.71 18.41; H93 2.09 0.86 18.20; H94 2.87 1.76 19.50; H95 2.24 2.62 18.09", "the path's end": "Si2 3.83 1.30 14.94; Si3 7.68 1.35 14.85; Si4 1.94 2.69 14.86; Si5 5.74 2.67 14.94; Si14 3.84 -0.01 12.99; Si17 5.76 4.06 13.02; Ga83 3.72 0.34 17.16; C84 5.77 3.59 16.59; H85 6.62 4.26 16.66; H86 4.86 4.17 16.73; H87 5.84 2.85 17.39; C88 5.30 -0.18 18.19; H89 5.36 0.48 19.07; H90 5.17 -1.20 18.57; H91 6.24 -0.13 17.65; C92 2.04 0.45 18.19; H93 1.32 -0.30 17.85; H94 2.25 0.28 19.25; H95 1.57 1.43 18.07"}, "notes_on_the_results": {"doubts": ["At the saddle none of the step's own bonds is clearly forming or breaking: each is either well beyond a bond's length or little changed by the unstable mode, in which H86 moves most. So it's either a very loose saddle or that of another motion on the way, such as a group's turning. Values that rest on it are this path's, and a better path may lie lower."]}, "run_times": ["relaxations with the learned potential PET-MAD and D3(BJ) (82 atoms): 29 s on 8 vCPUs (AMD EPYC).", "search for the step's paths with the learned potential PET-MAD and D3(BJ) (95 atoms): 1,345 s on 16 vCPUs (Intel Xeon).", "r²SCAN+rVV10 relaxation in our DFT code, with the learned potential PET-MAD choosing the steps, 4 runs (82 to 95 atoms): 37 to 75 s each on 16 vCPUs (AMD EPYC, Intel Xeon).", "r²SCAN+rVV10 single point in our DFT code, with a search for lower electronic states, 8 runs (82 to 95 atoms): 74 to 133 s each on 16 vCPUs (AMD EPYC, Intel Xeon).", "r²SCAN+rVV10 relaxation of a molecule in our DFT code, with the learned potential PET-MAD choosing the steps (13 atoms): 19 s on 8 vCPUs (AMD EPYC).", "r²SCAN+rVV10 single point of a molecule in our DFT code, with a search for lower electronic states (13 atoms): 30 s on 8 vCPUs (AMD EPYC).", "r²SCAN+rVV10 search for saddles and their ends in our DFT code, with the learned potential PET-MAD choosing the steps (95 atoms): 1,646 s on 16 vCPUs (Intel Xeon).", "rev-vdW-DF2 single point of a molecule in our DFT code, with a search for lower electronic states (13 atoms): 15 s on 8 vCPUs (AMD EPYC).", "RPBE single point of a molecule in our DFT code, with a search for lower electronic states (13 atoms): 14 s on 8 vCPUs (AMD EPYC).", "HSE06-D3(BJ) single point of a molecule in our DFT code, with a search for lower electronic states (13 atoms): 25 s on 8 vCPUs (AMD EPYC).", "rev-vdW-DF2 single point in our DFT code, with a search for lower electronic states (82 atoms): 43 s on 16 vCPUs (AMD EPYC).", "RPBE single point in our DFT code, with a search for lower electronic states (82 atoms): 32 s on 16 vCPUs (AMD EPYC).", "HSE06-D3(BJ) single point in our DFT code, with a search for lower electronic states (82 atoms): 18 s on one H200.", "rev-vdW-DF2 single points on 4 structures in our DFT code, with a search for lower electronic states (95 atoms): 315 s on 16 vCPUs (AMD EPYC).", "RPBE single points on 4 structures in our DFT code, with a search for lower electronic states (95 atoms): 204 s on 16 vCPUs (AMD EPYC).", "HSE06-D3(BJ) single points on 4 structures in our DFT code, with a search for lower electronic states (95 atoms): 84 s on one H200.", "r²SCAN+rVV10 force constants by finite differences in our DFT code, 5 runs (82 to 95 atoms): 221 to 921 s each on 16 vCPUs (AMD EPYC).", "r²SCAN+rVV10 force constants by finite differences in our DFT code (13 atoms): 222 s on 8 vCPUs (AMD EPYC).", "single points of a molecule or a capped cluster in HSE06-D3(BJ), ωB97M-V, r²SCAN+rVV10, in a triple-zeta basis, in our DFT code, 6 runs (13 to 31 atoms): 9 to 113 s each on 8 vCPUs (AMD EPYC, Intel Xeon).", "CCSD(T) of a molecule or a capped cluster in a triple-zeta basis, with MP2 in a quadruple-zeta one, in our DFT code (18 atoms): 45 s on 16 vCPUs (AMD EPYC).", "CCSD(T) of a molecule or a capped cluster in a triple-zeta basis, with MP2 in a quadruple-zeta one, in our DFT code (13 atoms): 70 s on 8 vCPUs (AMD EPYC).", "CCSD(T) of a molecule or a capped cluster in a triple-zeta basis, with MP2 in a quadruple-zeta one, in our DFT code, 4 runs (31 atoms): 257 to 291 s each on 32 vCPUs (AMD EPYC, Intel Xeon)."]}